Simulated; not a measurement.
{"formula": "Sn2GeF6", "space_group": "P-1", "property": "lattice thermal conductivity", "of": {"temperature_K": 600}, "method": {"name": "the phonons' Boltzmann equation with three-phonon, four-phonon and isotope scattering, and wave-like tunnelling between branches, on forces from r²SCAN", "program": "The DFT code, phono3py 4.13 and FourPhonon 1.3, with our own scripts for the force constants", "known_error": "In our tests near 300 K, some in PBEsol, crystals that were too anharmonic for this method or had imaginary modes came out at 0.3 to 4 times the measured value."}, "notes": ["Sn and Ge are ordered here on sites with like surroundings, over which a real sample may mix them at random. The conductivity is the ordered model's. Scattering by disorder is left out, so the disordered alloy's may be several times lower, above all where it mixes unlike masses.", "An element's sites are numbered in the order in which the structure lists them.", "Wavevectors q are in the reciprocal axes of the conventional cell.", "The values leave out spin–orbit coupling.", "The remaining notes are on the crystal's structure and ground state.", "The gap of a halide in r²SCAN is typically 25 to 35% too narrow, by our tests."], "caution": "Some of these results are doubtful; see the notes after them.", "values": {"conductivity_W_per_m_K": null}, "structure": {"cell": {"a": 6.992, "b": 7.176, "c": 7.226, "alpha": 86.64, "beta": 85.49, "gamma": 62.11}, "sites": [["Sn", "2i", 0.0809, 0.0355, 0.2592], ["Sn", "2i", 0.4148, 0.3654, 0.2692], ["Ge", "2i", 0.2606, 0.2751, 0.8008], ["F", "2i", 0.1266, 0.3499, 0.2736], ["F", "2i", 0.1751, 1.0119, 0.5245], ["F", "2i", 0.2286, 0.6901, 0.2856], ["F", "2i", 0.3252, 0.442, 0.9493], ["F", "2i", 0.3317, 0.3984, 0.5909], ["F", "2i", 0.4404, 0.9372, 0.1949]], "relaxed_in": "r²SCAN", "starting_structure": "a calculated one from the Alexandria database"}, "ground_state": {"method": "r²SCAN", "program": "dft", "energy_above_hull_meV_per_atom": 34, "magnetic_order": "none"}, "notes_on_the_results": {"notes": ["The conductivity isn't settled, since in displacements as large as thermal motion's at 600 K the cubic forces are 32.3% of the harmonic ones, and we trust force constants of the lattice at rest only up to 30%. The fitted force constants give no imaginary phonon.", "Its phonons' widths are on average 34.0% of their frequencies, counting none as over 100%, where we trust this perturbation theory only up to 8%. Without four-phonon scattering, whose calculated rates are unsure once they are so high, the mean width would be 20.0%. The solution itself came to 0.67 W/(m K), as a mean over directions. That and the figures below may be far off, and count as no values. In our tests, crystals that were too anharmonic mostly came out at 0.4 to 0.9 times their measured conductivities, but CuI at 4 times. The force constants were fitted to the forces in 142 randomly displaced supercells, with Born charges found by perturbation theory with r²SCAN.", "By direction, the solution came to 0.59 W/(m K) along a, 0.68 along b and 0.73 along c, and its principal values are 0.56, 0.68 and 0.75. The lowest lies 21° from the normal to b and c.", "The heat capacity is 2.27 MJ/(m³ K). In displacements as large as classical thermal motion's, the cubic forces are 32% of the harmonic ones. The strongest bonds set that figure, which says little of a loosely held atom. Over all the modes, most of which carry little heat, the phonons' widths are on average 34.0% of their frequencies, and would be 20.0% without four-phonon scattering. Four-phonon collisions make 37% of the scattering of those that carry the heat.", "Half of the heat is carried by phonons below 28 cm⁻¹, and nine tenths below 415, in a spectrum that reaches 551 and whose widest gap runs from 296 to 346. Half is carried by free paths of over 1.2 nm, in modes that hold 1.2% of the heat capacity. Half is carried by phonons that are faster than 1.4 km/s, and half by those that live longer than 0.86 ps. These medians follow whichever modes still carry the heat, so more scattering can raise them.", "By frequency, in steps of 50 cm⁻¹ from zero, the shares of the heat are 65, 8, 5, 4, 3, 0, 0, 3, 3 and 5%, with 2% above 500. By branch, counted from the lowest at each wavevector, the first 6 carry 24, 19, 19, 2, 2 and 1%, and the other 48 together 34%.", "These are the 8 modes with the largest shares of the heat on this mesh of 441 wavevectors, each with its number of equivalent wavevectors, its frequency, speed and lifetime, and their joint share: branch 1 at q = (0, 0, 1/7), ×2, 5 cm⁻¹, 1.7 km/s, 9.4 ps, 2.5%; branch 3 at q = (0, 1/7, 0), ×2, 21 cm⁻¹, 2.6 km/s, 3.3 ps, 2.1%; branch 3 at q = (1/9, 1/7, 0), ×2, 19 cm⁻¹, 2.6 km/s, 3.0 ps, 1.9%; branch 2 at q = (0, 0, 1/7), ×2, 10 cm⁻¹, 1.6 km/s, 7.1 ps, 1.6%; branch 2 at q = (1/9, 1/7, 0), ×2, 11 cm⁻¹, 1.6 km/s, 6.1 ps, 1.6%; branch 3 at q = (1/9, 0, 0), ×2, 13 cm⁻¹, 2.2 km/s, 3.9 ps, 1.6%; branch 1 at q = (0, 1/7, 0), ×2, 8 cm⁻¹, 1.4 km/s, 8.1 ps, 1.5%; branch 1 at q = (1/9, 0, 0), ×2, 6 cm⁻¹, 1.4 km/s, 8.6 ps, 1.4%. The modes nearest Γ also stand for the longer waves that the mesh misses, so their shares, and those of the lowest frequencies, depend on the mesh. The four-phonon rates are sampled at random, so the lifetime and share of a mode that is scattered mostly that way can be far off.", "It would be 12% higher without four-phonon scattering, the same with one isotope of each element, and the same by relaxation times, which treat every collision as resisting the flow. Tunnelling between modes gives 82% of it, or 0.55 W/(m K), which is left out of the shares of the heat above. Our own correction for the longest sound waves, which phono3py's mesh samples poorly, gives 2% of the conductivity. In grains of 100 nm, whose walls scatter every phonon, it is 0.66 W/(m K), or 99% as much. That includes 0.55 W/(m K) of tunnelling, which was calculated again with the walls' scattering added to the modes' widths. Of the heat in those grains, tunnelling aside, half is carried below 29 cm⁻¹ and nine tenths below 423, and the lowest three branches carry 60%. With tunnelling, the conductivity within such a grain is 0.59 W/(m K) along a, 0.68 along b and 0.72 along c. Tunnelling isn't calculated again for the mean values without four-phonon scattering and with one isotope of each element, but is held at 0.55 W/(m K).", "By the fitted force constants, the lowest optical mode at Γ is 41 cm⁻¹, moving the atoms mostly along a, with 68% of its kinetic energy on Sn (40% on Sn1 and 28% on Sn2), 21% on F (10% on F6) and 11% on Ge; and the lowest mode of the waves that double the cell, at q = (0, 0, 1/2), is 8 cm⁻¹, with 53% of its kinetic energy on Sn (29% on Sn1 and 23% on Sn2), 29% on F and 18% on Ge. Under 40 cm⁻¹ the fit can be off by tens of cm⁻¹, and can hide a weak instability. A mode can be low because its atoms are heavy, so these shares needn't show which atom is held most loosely.", "At 600 K its phonons are strongly damped. Heat then also shifts their frequencies, which is left out, and can change the value by a third or more.", "In its harmonic spectrum, by frozen waves, a mode at Γ or on the zone's boundary is too soft, beside the calculation's noise, to be sure of its frequency or that it's real."]}, "run_times": {"this_property": ["Drawing of randomly displaced supercells: 2 s on 4 vCPUs (AMD EPYC).", "r²SCAN single point, 118 runs: from 8 s (72 atoms, 4 k-points) to 28 s (90 atoms, 2×2×2 k-mesh) on 16 vCPUs (AMD EPYC), summing to 23 min.", "r²SCAN single point, 28 runs: from 13 s (54 atoms, 2 k-points) to 23 s (54 atoms, 4 k-points) on 4 vCPUs (AMD EPYC), summing to 8.6 min.", "r²SCAN DFPT permittivity and Born charges with their ground state (18 atoms, 36 k-points, further k-points of its own for the field's response): 26 s on 16 vCPUs (AMD EPYC).", "phono3py and FourPhonon, phonon Boltzmann transport with three-phonon scattering and randomly sampled four-phonon processes, after a fit of force constants to given forces (18 atoms, 441 three-phonon q-points): 13 min on 16 vCPUs (AMD EPYC).", "Together these used 10 vCPU-hours."]}}